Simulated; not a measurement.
{"property": "core-level binding energies and their shifts (XPS)", "surface": "hydroxylated monoclinic ZrO₂(-111), with 4.5 bridging OH per nm²", "species": "What this step leaves on the surface.", "step": "First ligand exchange, on hydroxylated monoclinic ZrO₂(-111), with 4.5 bridging OH per nm²: ZrBr₄ binds at O–H and loses Br as HBr", "equation": "O–H* + ZrBr₄ → O–ZrBr₃* + HBr", "notation": "A star marks what is bound to the surface.", "molecules": ["ZrBr₄, zirconium tetrabromide", "HBr, hydrogen bromide"], "structure_from": "r²SCAN+rVV10 in our DFT code relaxed it, after a search with a learned potential. In that functional the step's energy is -1.94 eV, where a negative one is downhill. That doesn't show that the step occurs, and the product may have lower forms.", "series": ["Core levels after a step on several surfaces: ZrBr₄ binds at X–H and loses Br as HBr, changing the surface", "Core levels after a step on hydroxylated monoclinic ZrO₂(-111), with 4.5 bridging OH per nm²: ZrL₄ binds at O–H and loses L as HL, changing the ligand L", "Core levels after a step on hydroxylated monoclinic ZrO₂(-111), with 4.5 bridging OH per nm²: ZrBr₄ loses one Br after another, the first as it arrives from the gas, changing the number of ligands already lost"], "slab": "The slab was cut from the bulk crystal, with 3 trilayers, of which the lowest is held. Water was split on it, at places that were sought with the learned potential PET-MAD and ranked in r²SCAN+rVV10. Its back has the same ending, which is held too. Here its cell has 78 O, 37 Zr, 11 H and 3 Br in all, on 1.33 nm², which makes 0.75 of the added species per nm². Every OH bridges two Zr, whereas half of those on the like face of HfO₂ are terminal, so the two differ in their sites as well as their cation.", "definition": "A binding energy is the energy that takes one electron out of that atom's core shell, with the other electrons relaxed and the nuclei held, as in the main line of an X-ray photoelectron spectrum (XPS). It counts from the clean face's vacuum level, with the substrate's own lines held where they are on the clean face, as spectra are aligned in practice. A measured spectrum counts from the sample's Fermi level, and so lies several eV lower, so it's the distances between the lines here, the substrate's included, that compare with one. A shift is this line less the other, so that a positive one is a higher binding energy. Its initial-state part is the change in the depth of the shell's Kohn–Sham level without a hole, and its final-state part is the rest, which is negative where the hole is better screened. Satellites, multiplets and vibrations are left out.", "method": "Plane-wave PAW DFT in VASP 6.6.1, in r²SCAN, HSE06 and PBEsol, all on that one structure, with a cutoff of 450 eV, real-space projectors, Gaussian smearing of 0.05 eV, the Γ point, and the Coulomb kernel cut off across the vacuum. The PAW files are O, Zr_sv, H and Br_GW. Each energy is the difference of two self-consistent total energies, with and without the hole (ΔSCF). The hole is spherical and has no spin, and the rest of the core is frozen. The runs have no spin. The electron leaves the slab. Our own classical correction turns the thin slab, with a hole in every cell, into a thick solid with one hole. It treats the hole as a charge in a layered dielectric (after Komsa and Pasquarello, Phys. Rev. Lett. 110, 095505, 2013), whose permittivity is the slab's own answer to a field in r²SCAN. With a hole the bands' fillings are held, with few or no empty bands, so VASP's warnings of too few bands and of their order are expected. The energy is minimised until a step gains under 3 meV, or for at most 16 steps (twice, if those still gain over 30), in PBEsol from the ground state's orbitals, and then in each other functional from the last one's. That aims at the state which grows out of the ground state, though where the hole pulls an empty level down, electrons can drift into it. Charges are Bader's, from critic2, and count the hole's own. They're only a rough guide to a shift, since a hole makes its atom's basin swell, and the border between two atoms of one element moves easily. So a species' gain of Bader electrons overstates what the hole draws from the slab, most of all where its atom is bonded to the surface. A bond here is a distance within about 0.4 Å of the sum of two covalent radii.", "scale": "The calculation gives only differences, so each functional is made to match one measured line of each element, which no shift depends on: Zr 3d5/2 at 178.8 eV from the Fermi level in zirconium (as given by the X-Ray Data Booklet), with HSE06 made to match r²SCAN on ZrCl4 gas instead; Br 3d5/2 at 77.36 eV in HBr gas (as given by Beach, 1985); O 1s at 539.9 eV in H2O gas (as given by Ozaki et al., 2016). ", "known_errors": "Our lab check was on OH, water and small molecules on oxides, half of them on TiO₂. r²SCAN missed 14 measured shifts between two lines of one element in one sample by 0.30 eV on average, or 11% of their mean size (HSE06 by 0.31 eV and PBEsol by 0.29 eV), and by 1.1 at most, and had the right sign in 14 of the 14 of 0.2 eV or more. It missed 4 distances between lines of unlike elements by 0.34 eV on average, or 0.16% (HSE06 by 0.26 eV and PBEsol by 0.53 eV), and by 0.5 at most. That met our own marks. It had no case like this one, with such a species on this sort of substrate, so these values' errors may be larger. A transition metal's own line in a compound is less sure: r²SCAN missed 6 measured shifts of Ti, Cr, Fe and Co between gases by 0.45 eV on average, or 18% (HSE06 by 0.30 eV). The scale of Zr is set in a metallic crystal, and carries over to other materials less well. On such scales r²SCAN's binding energies of gases were off from measurements by -0.1 to +0.1 eV for Sn, -1.2 to -0.3 eV for Ti, -1.1 to -0.3 eV for Cr, +0.3 to +0.4 eV for Fe and +0.2 to +0.9 eV for Co (at most 0.3%), and no other element was tested. A distance between such a line and another element's has that error too, and shifts between like compounds should be surer. On the molecules by which we chose the PAW files, r²SCAN's shifts differed on average from those of all-electron PySCF, whose whole core relaxes, by 0.05 eV for Zr (2%; 4 molecules; 0.05 eV in the final-state part alone), 0.08 eV for Br (3%; 4 molecules; 0.01 eV in the final-state part alone) and 0.03 eV for O (2%; 8 molecules; 0.05 eV in the final-state part alone). In tests on a few insulators and semiconductors, a line moved by 0.03 eV on average and 0.16 at most with the holes twice as far apart, at the same coverage (21 holes, in PBEsol); by 0.03 eV on average and 0.10 at most with a thicker slab (9 holes, in PBEsol); by 0.01 eV on average and 0.08 at most with a finer k-mesh (15 holes, in PBEsol); by 0.03 eV on average and 0.13 at most with a cutoff of 600 eV and exact projectors (9 holes, in r²SCAN). Between our thin slabs of one compound, the distance of the substrate's own lines from each other varies by up to about 0.4 eV (0.7 in SrTiO₃). No shift of a surface species from a free molecule was checked against measurements, and such a one also has the error of the face's vacuum level. The lines are for this coverage, and include the field of the species in the other cells. In three PBEsol tests outside metals, a quarter of the coverage moved a line by 0.14 to 0.37 eV, or 14 to 27% of the species' change to the vacuum level. A line also depends on its structure: bonds 0.02 Å shorter moved one molecule's Hf 4f by 0.22 eV.", "not_calculated": "The lines of 3 further sorts of atom in or beside the species.", "substrate": {"about": "Its own lines are of a hole on one atom near the clean slab's middle, which is only 5 Å under its outermost atoms, moved by their initial-state shifts to the mean of that element's atoms there.", "binding_energy_eV": {"Zr 3d5/2": {"r²SCAN": 186.1, "HSE06": 186.12, "PBEsol": 185.78}, "O 1s": {"r²SCAN": 534.66, "HSE06": 534.63, "PBEsol": 534.83}}, "standard_deviation_of_those_atoms'_levels_in_r²SCAN_eV": {"Zr": 0.05, "O": 0.22}, "electronic_permittivity_in_the_slab's_middle_in_r²SCAN": 4.9, "change_of_the_vacuum_level_from_the_clean_face's_in_r²SCAN_eV": 1.06}, "lines": [{"line": "Zr 3d5/2", "atom": "Zr1", "which_is": "Zr in Br3Zr, bonded to 3 Br, and to 3 O of the surface", "atoms_like_it_with_itself": 1, "bond_lengths_ang": {"Br": [2.57, 2.64, 2.86], "surface O": [2.0, 2.1, 2.12]}, "height_over_the_clean_face's_outermost_heavy_atom_ang": 0.8, "binding_energy_eV": {"r²SCAN": 186.44, "HSE06": 186.48, "PBEsol": 186.06}, "shifts": [{"from": "the substrate's own line", "eV": {"r²SCAN": 0.34, "HSE06": 0.35, "PBEsol": 0.28}, "initial-state_part_in_r²SCAN_eV": 0.43, "final-state_part_in_r²SCAN_eV": -0.09}, {"from": "free ZrBr4's Zr bonded to 4 Br", "eV": {"r²SCAN": -2.36, "HSE06": -2.31, "PBEsol": -2.34}, "initial-state_part_in_r²SCAN_eV": -1.41, "final-state_part_in_r²SCAN_eV": -0.95}], "in_r²SCAN": {"bader_charge_without_and_with_the_hole_e": [2.43, 2.36], "species'_gain_of_bader_electrons_with_the_hole": 0.53, "correction_for_the_hole's_images_already_included_eV": 2.57}}, {"line": "Br 3d5/2", "atom": "Br2", "which_is": "Br in Br3Zr, bonded to Zr, and to Zr of the surface", "atoms_like_it_with_itself": 1, "bond_lengths_ang": {"Zr": [2.86], "surface Zr": [2.89]}, "height_over_the_clean_face's_outermost_heavy_atom_ang": 1.3, "binding_energy_eV": {"r²SCAN": 73.1, "HSE06": 73.14, "PBEsol": 73.17}, "shifts": [{"from": "free ZrBr4's Br bonded to Zr", "eV": {"r²SCAN": -2.97, "HSE06": -2.95, "PBEsol": -2.91}, "initial-state_part_in_r²SCAN_eV": -1.87, "final-state_part_in_r²SCAN_eV": -1.1}], "in_r²SCAN": {"bader_charge_without_and_with_the_hole_e": [-0.69, 0.04], "species'_gain_of_bader_electrons_with_the_hole": 0.21, "correction_for_the_hole's_images_already_included_eV": 2.58}}, {"line": "Br 3d5/2", "atom": "Br3", "which_is": "Br in Br3Zr, bonded to Zr, and to Zr of the surface", "atoms_like_it_with_itself": 1, "bond_lengths_ang": {"Zr": [2.64], "surface Zr": [3.11]}, "hydrogen_bonds": ["accepted from O, 2.34 Å from the H"], "height_over_the_clean_face's_outermost_heavy_atom_ang": 1.7, "binding_energy_eV": {"r²SCAN": 73.57, "HSE06": 73.63, "PBEsol": 73.63}, "shifts": [{"from": "free ZrBr4's Br bonded to Zr", "eV": {"r²SCAN": -2.5, "HSE06": -2.47, "PBEsol": -2.45}, "initial-state_part_in_r²SCAN_eV": -1.39, "final-state_part_in_r²SCAN_eV": -1.11}], "in_r²SCAN": {"bader_charge_without_and_with_the_hole_e": [-0.64, 0.06], "species'_gain_of_bader_electrons_with_the_hole": 0.24, "correction_for_the_hole's_images_already_included_eV": 2.63}}, {"line": "Br 3d5/2", "atom": "Br4", "which_is": "Br in Br3Zr, bonded to Zr", "atoms_like_it_with_itself": 1, "bond_lengths_ang": {"Zr": [2.57]}, "height_over_the_clean_face's_outermost_heavy_atom_ang": 2.5, "binding_energy_eV": {"r²SCAN": 73.37, "HSE06": 73.41, "PBEsol": 73.42}, "shifts": [{"from": "free ZrBr4's Br bonded to Zr", "eV": {"r²SCAN": -2.7, "HSE06": -2.69, "PBEsol": -2.66}, "initial-state_part_in_r²SCAN_eV": -1.78, "final-state_part_in_r²SCAN_eV": -0.92}], "in_r²SCAN": {"bader_charge_without_and_with_the_hole_e": [-0.64, 0.09], "species'_gain_of_bader_electrons_with_the_hole": 0.22, "correction_for_the_hole's_images_already_included_eV": 2.77}}, {"line": "O 1s", "atom": "O5", "which_is": "surface O bonded to H and Zr, and to Zr of the species", "atoms_like_it_with_itself": 1, "bond_lengths_ang": {"H": [0.96], "Zr": [2.16], "species Zr": [2.1]}, "height_over_the_clean_face's_outermost_heavy_atom_ang": 0.4, "binding_energy_eV": {"r²SCAN": 536.33, "HSE06": 536.35, "PBEsol": 536.34}, "shifts": [{"from": "the substrate's own line", "eV": {"r²SCAN": 1.67, "HSE06": 1.72, "PBEsol": 1.51}, "initial-state_part_in_r²SCAN_eV": 0.79, "final-state_part_in_r²SCAN_eV": 0.88}], "in_r²SCAN": {"bader_charge_without_and_with_the_hole_e": [-1.33, -0.85], "correction_for_the_hole's_images_already_included_eV": 2.49}}, {"line": "Zr 3d5/2", "atom": "Zr6", "which_is": "surface Zr bonded to 6 O, and to Br of the species", "atoms_like_it_with_itself": 2, "bond_lengths_ang": {"O": [2.03, 2.05, 2.09, 2.12, 2.3, 2.3], "species Br": [2.89]}, "height_over_the_clean_face's_outermost_heavy_atom_ang": -1.5, "binding_energy_eV": {"r²SCAN": 185.92, "HSE06": 185.93, "PBEsol": 185.59}, "shifts": [{"from": "the substrate's own line", "eV": {"r²SCAN": -0.19, "HSE06": -0.19, "PBEsol": -0.19}, "initial-state_part_in_r²SCAN_eV": -0.19, "final-state_part_in_r²SCAN_eV": 0.0}], "in_r²SCAN": {"bader_charge_without_and_with_the_hole_e": [2.63, 2.67], "range_of_the_like_atoms'_initial-state_shifts_from_this_one_eV": [0.0, 0.28], "correction_for_the_hole's_images_already_included_eV": 2.32}}, {"line": "O 1s", "atom": "O7", "which_is": "surface O bonded to 3 Zr, and to Zr of the species", "atoms_like_it_with_itself": 1, "bond_lengths_ang": {"Zr": [2.16, 2.3, 2.35], "species Zr": [2.12]}, "height_over_the_clean_face's_outermost_heavy_atom_ang": -1.1, "binding_energy_eV": {"r²SCAN": 534.45, "HSE06": 534.49, "PBEsol": 534.64}, "shifts": [{"from": "the substrate's own line", "eV": {"r²SCAN": -0.21, "HSE06": -0.15, "PBEsol": -0.19}, "initial-state_part_in_r²SCAN_eV": -0.13, "final-state_part_in_r²SCAN_eV": -0.08}], "in_r²SCAN": {"bader_charge_without_and_with_the_hole_e": [-1.33, -0.83], "correction_for_the_hole's_images_already_included_eV": 2.39}}, {"line": "O 1s", "atom": "O8", "which_is": "surface O bonded to 2 Zr, and to Zr of the species", "atoms_like_it_with_itself": 1, "bond_lengths_ang": {"Zr": [2.15, 2.26], "species Zr": [2.0]}, "height_over_the_clean_face's_outermost_heavy_atom_ang": -0.3, "binding_energy_eV": {"r²SCAN": 534.4, "HSE06": 534.41, "PBEsol": 534.57}, "shifts": [{"from": "the substrate's own line", "eV": {"r²SCAN": -0.26, "HSE06": -0.22, "PBEsol": -0.26}, "initial-state_part_in_r²SCAN_eV": -0.16, "final-state_part_in_r²SCAN_eV": -0.1}], "in_r²SCAN": {"bader_charge_without_and_with_the_hole_e": [-1.28, -0.8], "correction_for_the_hole's_images_already_included_eV": 2.43}}], "agreement_of_the_functionals": {"shifts_whose_sign_they_agree_on": 9, "shifts_whose_sign_they_disagree_on": 0, "their_mean_span": "0.07 eV, or 4% of the shifts' mean size"}, "clean_face's_top_atoms'_binding_energies_in_r²SCAN_eV": ["O bonded to H and 2 Zr, 0.0 Å deep: 535.68", "O bonded to H and 2 Zr, 0.3 Å deep: 536.22", "Zr bonded to 7 O, 1.2 Å deep: 186.55", "O bonded to 3 Zr, 1.2 Å deep: 534.07", "Zr bonded to 6 O, 1.7 Å deep: 185.88", "O bonded to 4 Zr, 2.6 Å deep: 534.58", "Zr bonded to 7 O, 2.0 Å deep: 186.24", "O bonded to 3 Zr, 1.8 Å deep: 534.34", "O bonded to 3 Zr, 2.8 Å deep: 534.17"], "structure": {"about": "In Å, with z along the outward normal. The atoms with lines are numbered, and the rest of the species and the slab's nearest atoms follow.", "cell_ang": [[11.97, 0.0, 0.0], [-4.981, 11.115, 0.0], [0.0, 0.0, 23.0]], "atoms": ["Zr1 0.00 0.00 0.00", "Br2 -1.20 2.55 0.49", "Br3 -2.33 -0.85 0.91", "Br4 1.69 -0.95 1.69", "O5 1.56 1.32 -0.47", "Zr6 -1.72 2.58 -2.35", "O7 -0.42 0.72 -1.95", "O8 -0.12 -1.64 -1.14", "H 2.42 1.14 -0.07", "O -2.12 4.56 -2.17", "O -1.73 2.17 -4.37", "O -2.90 0.91 -1.89", "O 0.32 3.14 -2.56", "Zr 0.86 -2.61 -2.79", "Zr 1.52 1.37 -2.63", "Zr -2.02 -0.99 -2.18", "O -3.86 3.00 -3.09", "H -4.29 -0.80 -0.36", "O 3.56 0.97 -1.99", "O -0.87 -1.58 -3.70", "H 0.12 4.91 -0.49", "O 1.83 -0.61 -3.20", "O -0.44 -4.18 -2.54", "O 2.66 -2.60 -1.78", "H -3.67 6.88 -0.36", "O -2.95 -2.82 -1.86", "O 1.00 1.27 -4.79", "O -4.87 -0.79 -1.13", "Zr -3.52 3.10 -5.21", "Zr -4.76 0.95 -2.76", "Zr -4.18 5.10 -2.53", "O 2.69 2.96 -3.42"]}, "run_times": ["the ground state of a slab in VASP, in PBEsol and then r²SCAN and then HSE06, with its answer to a field (129 atoms): 3,502 s on 16 vCPUs (Intel Xeon).", "a core hole of a slab in VASP, in PBEsol and then r²SCAN and then HSE06, 8 runs (129 atoms): 1,869 to 3,789 s each on 16 vCPUs (AMD EPYC, Intel Xeon)."]}